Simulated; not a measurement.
{"formula": "SrRhIrO6", "space_group": "P312", "property": "relaxed structure and formation energy", "method": {"name": "r²SCAN", "program": "our DFT code", "known_error": "On oxides and halides in our tests, it missed measured formation enthalpies by 0.07 eV per atom and volumes by 1% on average. Its competing phases and elements may have used one too. Put on one zero, their energies agreed within 0.13 meV per atom in nine of ten, but about one magnetic run in fifty ended in another state."}, "notes": ["A learned potential took the relaxation's first steps, and DFT finished it. No distortion of lower symmetry was looked for, except any that an order of spins or orbitals brings, so the crystal may be unstable against one.", "The values with spin–orbit coupling rest on a further run, with no atom moved and the spins started along c. All the others leave it out. In our tests on six compounds, our DFT code and VASP differed by 0.01 eV per atom on average in the coupling's effect on the formation energy.", "The hull is built from a list of measured and predicted phases of these elements, in the same method. Most of those were relaxed by a learned potential and then loosely by DFT, which in a few left the potential's cell as it was.", "In our tests the cohesive energies of 22 transition metals missed by 0.4 eV per atom on average, and a compound carries its elements' errors in proportion.", "The formation energy is relative to fcc Sr (ferromagnetic in r²SCAN, unlike the real metal; the moments lower that metal by about 8 meV per Sr atom), fcc Rh, fcc Ir and O₂ molecules.", "Our list of phases has no other structure of this formula, so none was compared.", "Its gap is called direct or indirect in the zone of the magnetic cell, which is twice as large as the crystal's primitive cell and folds its bands.", "The magnetic orders were compared without spin–orbit coupling, which is strong on Rh and Ir, and can change which is lowest.", "r²SCAN can choose the wrong magnetic order, or give one to a crystal that really has none."], "caution": "Some of these results are doubtful; see the notes after them.", "values": {"formation_energy_eV_per_atom": -1.387, "energy_above_hull_meV_per_atom": 26, "cohesive_energy_eV_per_atom": 4.88, "band_gap_eV": 0.05, "gap_is_direct": false, "least_direct_gap_eV": 0.15, "density_g_per_cm3": 6.35, "volume_Å3_per_atom": 13.9, "magnetic_order": "antiferromagnetic", "kind_of_order_is_decided_in_this_method": true, "net_moment_μB_per_formula_unit": 0.0, "formation_energy_with_spin_orbit_eV_per_atom": -1.401, "band_gap_with_spin_orbit_eV": 0.0, "dimensions_of_bonding": 3, "is_polar": false, "nearest_neighbours_Å": {"Ir–O": 1.93, "Rh–O": 1.97, "Sr–O": 2.52}, "neighbours": {"Sr": "6 O at 2.52 Å [SrO₆ octahedron, angles 84 to 97°]", "Rh": "6 O at 1.97 Å [RhO₆ octahedron, angles 78 to 95°]", "Ir": "6 O at 1.93 Å [IrO₆ octahedron, angles 80 to 94°]", "O": "1 Ir at 1.93 Å, 1 Rh at 1.97 Å (Ir–O–Rh 101°) and 1 Sr at 2.52 Å"}, "shortest_distances_of_other_pairs_Å": {"Rh–Ir": 3.01}, "lowest_mixture_of_other_formulas": [{"formula": "Sr3Ir2O9", "space_group": "Cm", "share_of_atoms": 0.518, "formation_energy_eV_per_atom": -1.89, "structure_is_from": "our own calculations"}, {"formula": "Rh2IrO6", "space_group": "P4_2/mnm", "share_of_atoms": 0.333, "formation_energy_eV_per_atom": -0.979, "structure_is_by_analogy": true}, {"formula": "RhO2", "space_group": "P4_2/mnm", "share_of_atoms": 0.111, "formation_energy_eV_per_atom": -0.956, "structure_is_from": "the Materials Project"}, {"formula": "O2", "space_group": "C2/m", "share_of_atoms": 0.037, "formation_energy_eV_per_atom": -0.028, "structure_is_from": "the Materials Project"}], "energy_above_that_mixture_meV_per_atom": 26}, "structure": {"cell": {"a": 5.21, "c": 5.323}, "sites": [["Sr", "1a", 0, 0, 0], ["Rh", "1d", "1/3", "2/3", 0.5], ["Ir", "1f", "2/3", "1/3", 0.5], ["O", "6l", 0.3755, 0.0053, 0.6983]], "relaxed_in": "r²SCAN", "before_relaxation": {"source": "a calculated one from the Alexandria database", "space_group": "P312", "cell": {"a": 5.315, "c": 5.269}, "sites": [["Sr", "1a", 0, 0, 0], ["Rh", "1d", "1/3", "2/3", 0.5], ["Ir", "1f", "2/3", "1/3", 0.5], ["O", "6l", 0.3823, 0.0064, 0.7024]]}}, "notes_on_the_results": {"notes": ["Through its 6 O, Sr shares corners with 6 Rh and 6 Ir. Through its 6 O, Rh shares edges with 3 Ir, and corners with 6 Sr. Through its 6 O, Ir shares edges with 3 Rh, and corners with 6 Sr.", "The relaxed crystal is itself among the listed phases, one from Alexandria.", "In its magnetic order, a distortion strains the crystal by up to 1.3% and shifts atoms by up to 0.02 Å, which is averaged out in the structure that is given. Before that averaging, Rh has 6 O (2 at 1.95, 2 at 1.97 and 2 at 1.99 Å); Ir has 6 O (2 at 1.92, 2 at 1.94 and 2 at 1.95 Å).", "With spin–orbit coupling any gap is at most 0.01 eV.", "Without a U, the gap in r²SCAN of a compound with moments on an open d shell can be several times too narrow."]}, "run_times": {"relaxation_and_ground_state": ["The learned potential PET-MAD, first guess at the structure, which DFT may not use (9 atoms): 13 s on 4 vCPUs (Intel Xeon).", "Our DFT code, r²SCAN single point, 13 runs: from 8 s (9 atoms, 150 k-points, light settings) to 23 s (9 atoms, 5×5×5 k-mesh, spin-polarised, light settings) on 4 vCPUs (AMD EPYC), summing to 3.6 min.", "Our DFT code, r²SCAN single point, 10 runs (spin-polarised): from 13 s (18 atoms, 96 k-points, light settings) to 66 s (18 atoms, 500 k-points) on 16 vCPUs (AMD EPYC), summing to 5.0 min.", "Our DFT code, r²SCAN relaxation, 7 runs (spin-polarised): from 14 s (9 atoms, 7×7×7 k-mesh, 6 steps) to 1.9 min (9 atoms, 720 k-points, 8 steps) on 16 vCPUs (AMD EPYC), summing to 6.1 min.", "Our DFT code, r²SCAN single point with band energies, 4 runs (18 atoms, spin-polarised): from 23 s (120 k-points, bands at 13 k-points) to 1.8 min (500 k-points, bands at 288 k-points) on 16 vCPUs (AMD EPYC), summing to 4.5 min.", "Our DFT code, r²SCAN+SOC single point with band energies (18 atoms, 120 k-points, bands at 13 k-points): 2.4 min on 16 vCPUs (AMD EPYC).", "Together these used 5.0 vCPU-hours."]}}